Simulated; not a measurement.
{"formula": "Sr4Ge2Bi5", "space_group": "P2/m", "property": "plasma frequency and Fermi velocity", "method": {"name": "r²SCAN+rVV10", "program": "The DFT code and BoltzTraP2 26.3.1", "known_error": "In our tests on 28 metals, its plasma frequencies missed the measured ones by 13% in the median and were mostly too high, most of all in the magnets Fe and FeSn, at 1.7 and 2.6 times the measured."}, "notes": ["BoltzTraP2 interpolated the bands from 9400 irreducible k-points. The sums over the Fermi surface are at 300 K, without spin–orbit coupling. The plasma frequency is Drude's, unscreened. All electrons are taken to have one mean free path λ, which isn't calculated. Correlations that make electrons heavier are left out."], "structure": {"cell": {"a": 7.906, "b": 4.648, "c": 9.674, "beta": 95.8}, "sites": [["Sr", "2m", 0.2626, 0, 0.5801], ["Sr", "2m", 0.2907, 0, 0.134], ["Ge", "2n", 0.4255, 0.5, 0.3792], ["Bi", "1b", 0, 0.5, 0], ["Bi", "2n", 0.0526, 0.5, 0.3342], ["Bi", "2n", 0.3551, 0.5, 0.8474]], "relaxed_in": "r²SCAN+rVV10", "starting_structure": "a calculated one from the Alexandria database"}, "values": {"plasma_frequency_eV": 4.21, "rms_fermi_velocity_1e5_m_per_s": 7.19, "resistivity_times_mean_free_path_1e-16_ohm_m2": 21.0, "lowest_plasma_frequency_eV": 3.56, "highest_plasma_frequency_eV": 4.86, "resistivity_times_mean_free_path_along_best_axis_1e-16_ohm_m2": 18.0, "resistivity_times_mean_free_path_along_worst_axis_1e-16_ohm_m2": 23.5}, "ground_state": {"method": "r²SCAN+rVV10", "program": "dft", "energy_above_hull_meV_per_atom": 69, "magnetic_order": "none"}, "notes_on_the_results": {"notes": ["The plasma frequency is 4.86 eV at 12° from c, 4.12 at 12° from the normal to the bc plane and 3.56 along b, with a root mean square of 4.21. On their own k-mesh, these sums have 0.42 states per eV and atom at the Fermi level.", "The resistivity times λ is 18.0 × 10⁻¹⁶ Ω m² at 18° from c, 22.6 at 18° from the normal to the bc plane and 23.5 along b, with a harmonic mean of 21.0."]}, "run_times": {"this_property": ["r²SCAN+rVV10 single point with band energies, 16 runs (11 atoms, 120 k-points): from 14 s (bands at 63 k-points) to 1.7 min (bands at 1,880 k-points) on 16 vCPUs (AMD EPYC), summing to 14 min.", "BoltzTraP2, band interpolation and Boltzmann transport, 4 runs (11 atoms): from 5 s (7 bands, 63 irreducible k-points) to 14 s (7 bands, 1,163 irreducible k-points) on 4 vCPUs (AMD EPYC), summing to 37 s.", "BoltzTraP2, band interpolation and Boltzmann transport, 2 runs (11 atoms, 7 bands): 42 s (3,298 irreducible k-points) and 3.6 min (9,400 irreducible k-points) on 32 vCPUs (AMD EPYC).", "Together these used 6.2 vCPU-hours."]}}